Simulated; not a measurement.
{"formula": "In2Hf3S6", "space_group": "C2/m", "property": "orbital make-up of the electronic states", "method": {"name": "r²SCAN, with Löwdin's projections of the states", "program": "our DFT code", "known_error": "In our tests on 61 crystals, our DFT code and VASP agreed within 0.05 eV on a centre and 1 point on a share nine times in ten, but another choice of orbitals often changes a share by 10 to 60% of itself, and typically moves a centre by 0.1 eV, or by 0.3 for an early metal's d and 0.7 for a metal's p."}, "notes": ["Our DFT code projects the states on free atoms' orbitals, made orthogonal by Löwdin's method, and our own script averages over energy, so counts and shares are approximate.", "A shell's centre is the mean energy of the middle 80% of its filled states, over all its element's atoms, and its marks are the means around their 10% and 90% points. Its count includes its share of the bonds, so a formally empty shell has one too.", "Energies are from the Fermi level, and states are counted down to −17 eV. A shell may have gaps between its marks, so its centre is a mean and needn't be a level. Weight in a distant band can pull a mark far out, and the centre too.", "Densities of states are of both spins, and are converged to about 5%, except beside narrow peaks and in dips. Those at the Fermi level are averaged over about 0.1 eV, so beside a steep edge they take in its tail.", "The rest of the states lies in shells that aren't named, such as most elements' outer s, or in no orbital, as between the atoms. Most metals' empty p shells aren't projected on, so their neighbours' counts and shares take in part of that weight.", "These states are calculated without spin–orbit coupling, which would split Hf 5d and In 5p."], "caution": "The crystal's structure or ground state is in some doubt; see the notes after the results.", "structure": {"cell": {"a": 6.203, "b": 10.811, "c": 9.348, "beta": 117.36}, "sites": [["In", "4g", 0, 0.2184, 0], ["Hf", "2c", 0, 0, 0.5], ["Hf", "4h", 0, 0.3352, 0.5], ["S", "4i", 0.2074, 0, 0.3195], ["S", "8j", 0.2888, 0.1667, 0.6783]], "relaxed_in": "r²SCAN", "starting_structure": "a calculated one from the Alexandria database"}, "values": {"filled_shells": {"In 5s": {"electrons_per_atom": 1.6, "centre_eV": -4.45, "lower_mark_eV": -6.9, "upper_mark_eV": -1.9}, "In 5p": {"electrons_per_atom": 1.3, "centre_eV": null, "lower_mark_eV": null, "upper_mark_eV": -0.3}, "Hf 5d": {"electrons_per_atom": 2.7, "centre_eV": null, "lower_mark_eV": null, "upper_mark_eV": -1.3}, "S 3p": {"electrons_per_atom": 4.6, "centre_eV": -4.31, "lower_mark_eV": -6.1, "upper_mark_eV": -2.6}}, "states_at_the_fermi_level_per_eV_per_atom": 0.33, "mean_states_per_eV_per_atom_in_ranges_from_the_fermi_level": {"−1.5 to 0 eV": 0.12, "−0.3 to 0 eV": 0.29, "0 to 0.3 eV": 0.33, "0 to 1.5 eV": 0.49}, "shares_at_the_fermi_level_percent": {"Hf 5d": 57, "In 5p": 21, "S 3p": 14, "In 5s": 3, "the rest": 6}, "states_at_the_fermi_level_per_eV_per_atom_of_its_element": {"In 5s": 0.047, "In 5p": 0.37, "Hf 5d": 0.7, "S 3p": 0.083}}, "ground_state": {"method": "r²SCAN", "program": "our DFT code", "energy_above_hull_meV_per_atom": 54, "magnetic_order": "none"}, "notes_on_the_results": {"notes": ["Part of In 5p lies far down, among the s bands, which pull its lower mark down to −10.9 eV, and can pull its centre too, which comes out at −3.56 eV, so neither is given as a value.", "Part of Hf 5d lies far down, among the s bands, which pull its lower mark down to −12.6 eV, and can pull its centre too, which comes out at −5.10 eV, so neither is given as a value.", "Within 1.5 eV of the Fermi level the density of states, per eV and atom and averaged over about 0.1 eV, is highest (0.66) at +0.75 eV. Unaveraged, it is under 0.002, as in a gap or a very light band, from about −1.33 to −1.08 eV.", "The remaining notes are on the crystal's structure and ground state.", "The crystal's relaxation moved far from the starting structure."]}, "run_times": {"this_property": ["Our DFT code, r²SCAN single point with density of states (11 atoms, 245 k-points, 1,352-point k-mesh for the density of states): 53 s on 16 vCPUs (AMD EPYC)."]}}